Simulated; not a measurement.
{"formula": "MgNi3Zn4", "space_group": "P4/mmm", "property": "plasma frequency and Fermi velocity", "method": {"name": "r²SCAN", "program": "The DFT code and BoltzTraP2 26.3.1", "known_error": "In our tests on 28 metals, its plasma frequencies missed the measured ones by 13% in the median and were mostly too high, most of all in the magnets Fe and FeSn, at 1.7 and 2.6 times the measured."}, "notes": ["BoltzTraP2 interpolated the bands from 1183 irreducible k-points. The sums over the Fermi surface are at 300 K, without spin–orbit coupling. The plasma frequency is Drude's, unscreened. All electrons are taken to have one mean free path λ, which isn't calculated. Correlations that make electrons heavier are left out."], "structure": {"cell": {"a": 3.789, "c": 7.051}, "sites": [["Mg", "1a", 0, 0, 0], ["Ni", "1b", 0, 0, 0.5], ["Ni", "1c", 0.5, 0.5, 0], ["Ni", "1d", 0.5, 0.5, 0.5], ["Zn", "4i", 0, 0.5, 0.2714]], "relaxed_in": "r²SCAN", "starting_structure": "a calculated one from the Alexandria database"}, "values": {"plasma_frequency_eV": 5.84, "rms_fermi_velocity_1e5_m_per_s": 6.33, "resistivity_times_mean_free_path_1e-16_ohm_m2": 10.1, "lowest_plasma_frequency_eV": 5.31, "highest_plasma_frequency_eV": 6.79, "resistivity_times_mean_free_path_along_best_axis_1e-16_ohm_m2": 8.05, "resistivity_times_mean_free_path_along_worst_axis_1e-16_ohm_m2": 11.6}, "ground_state": {"method": "r²SCAN", "program": "dft", "energy_above_hull_meV_per_atom": 67, "magnetic_order": "none"}, "notes_on_the_results": {"notes": ["The plasma frequency is 5.31 eV in the ab plane and 6.79 along c, with a root mean square of 5.84. On their own k-mesh, these sums have 0.41 states per eV and atom at the Fermi level.", "The resistivity times λ is 11.6 × 10⁻¹⁶ Ω m² in the ab plane and 8.05 along c, with a harmonic mean of 10.1."]}, "run_times": {"this_property": ["r²SCAN single point with band energies, 2 runs (8 atoms, 432 k-points): 15 s (bands at 84 k-points) and 18 s (bands at 195 k-points) on 4 vCPUs (Intel Xeon).", "r²SCAN single point with band energies, 5 runs (8 atoms, 432 k-points): from 8 s (bands at 320 k-points) to 14 s (bands at 1,183 k-points) on 16 vCPUs (AMD EPYC), summing to 53 s.", "BoltzTraP2, band interpolation and Boltzmann transport, 4 runs (8 atoms, 6 bands): from 11 s (84 irreducible k-points) to 27 s (1,183 irreducible k-points) on 4 vCPUs (AMD EPYC), summing to 61 s.", "Together these used 20 vCPU-minutes."]}}